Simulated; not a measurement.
{"film": "amorphous In–Ga–Zn oxide (In:Ga:Zn = 2:1:2)", "defect": "one added H", "series": "Added H atoms in amorphous In–Ga–Zn oxide (In:Ga:Zn = 2:1:2), from site to site", "method": "Plane-wave PAW DFT in our DFT code, at the one k-point (¼, ¼, ¼) and at the film's own fixed lattice. r²SCAN found the structures, with the middle of a smooth cutoff at 330 eV in the searches and then at 540 eV. HSE06, DD-PBE0 and HISS are single points at those structures, at 510 eV. DD-PBE0 has 1/ε∞ = 0.265 of exact exchange, by the film's calculated ε∞, and HISS is a double range-separated hybrid. An even number of electrons was relaxed without spin, and then tested for a lower magnetic state in r²SCAN, but in the hybrids only at saddles with a narrow gap. \"HSE06, relaxed\" is no single point, but has each structure converged again in HSE06. At each charge DFT relaxed starting structures about the site, and for a full shell that stayed there a learned potential proposed more. The lowest form at the site was taken, which needn't be the lowest in the cell. Where hops were searched, it then settled, step by step, into any lower minimum that it reaches with its electrons kept, either over less than 0.2 eV or, if that minimum is no hop away, by a way no higher than its lowest hop. Values are for the settled form unless they say otherwise. H was searched throughout one sphere, of radius 3.5 Å about an O, so its forms lie at different places. At +1 it's a hydroxyl. At −1 it was searched as H⁻ on metal, and separately as a hydroxyl beside two electrons that metals trap within 4.2 Å of the H, and a level takes the lower of those in each method unless it says otherwise. That second search mostly began by drawing two metals together as the O between them made way. It had no learned potential, hops or settling, so how fast its form arises is unknown, and charge 0 wasn't started from it. A formation energy has the Fermi level at the conduction edge, counts O from ½O₂ and H from ½H₂ at rest, and has Kumagai and Oba's correction for a charge's images. A level (q/q′) is the Fermi level at which those charges tie. Levels are counted from the same method's conduction edge in the perfect cell, with its atoms at rest, so a negative one is in the gap and a positive one in the band. That edge is at Γ, from a 2×2×2 mesh. Electrons that spread over more than a quarter of the atoms are the band's, and give no value. Atoms' shares and charges, lengths and harmonic wavenumbers are r²SCAN's. A free energy adds the ideal gas and three modes for each atom that comes or goes, and no other change in the film's vibrations or edges. To see whether the glass itself had relaxed, each full shell's form was undone, with any missing O put back in the best of up to 25 holes. A form one hop away wasn't, and may include such a gain. It's the end of one of the lowest few hops, and others may end lower. In, Ga and Zn count as bonded to O within 2.65, 2.35 and 2.5 Å, and to H within 2.45, 2.2 and 2.25. A bond to O is broken or made if it passes that by 0.15 Å on both sides. Coordinates are in Å from the O, the vacant site, the H or the middle of two H.", "film's_making": "The film is modelled by 7 cubic, periodic and stoichiometric cells of 161 atoms, with no surface and no hydrogen of their own. A learned potential cooled each from a melt, at 10 K/ps from 1,900 to 700 K, at no pressure. 1 more of this film's cells was dropped for beginning to crystallise. r²SCAN relaxed the cells to zero pressure, though a cube keeps a shear stress of about 1 GPa, and aged them: it put a vacancy (neutral, and +2) or a proton at each O, or a hydride beside each metal atom, relaxed, undid that and relaxed again, and kept any form that was over 0.04 eV lower with no O–O or metal–metal bond. A wider search can still find lower ones. A sputtered or ALD film isn't made so, and its structure may differ.", "known_errors": "At 34 sites r²SCAN's search was repeated with twice the effort and another seed. Of their 60 forms, 49 kept their energy within 0.05 eV. Seven came out lower, by up to 0.4 eV (about 30% of r²SCAN's gap), and four higher, by up to 0.75. Forms in five compositions were relaxed again in cells eight times as large, in r²SCAN at the lower cutoff and with no new search. Some bare vacancies then gave their electrons to the band, and fell by 0.4 to 1.5 eV (30% of r²SCAN's gap or more), so the small cell can hold forms that a film wouldn't. They were all three neutral ones whose filled level lay within 0.3 eV of the conduction edge, three of 13 from there to 0.7, and seven of nine at +1 within 0.6, but none of 13 deeper forms. With electrons kept at the defect, 39 levels moved by 0.05 eV (root mean square; 4% of that gap), and 81 formation energies by 0.06, but 20 others, in which more than five atoms move over 0.5 Å, by 0.18 (15%). At the same structures, 16 r²SCAN levels differed in VASP by 0.04 eV, and 40 formation energies by 0.07 (root mean squares; 3 and 5% of the gap). From each method's conduction edge, 29 levels lay on average 0.57 eV higher in r²SCAN than in the RPA with G₀W₀'s edge, and 0.40 higher in HSE06 (19 and 14% of G₀W₀'s gap). DD-PBE0's and HISS's differed from the RPA's by 2 and 5% of it (root mean squares), though their gaps are 17% wider. Those tests were made before the hydroxyl was searched at −1. With about twice the starts its energy stayed within 0.05 eV at 17 of 24 sites, fell at six, by up to 0.3 eV (about 25% of r²SCAN's gap), and rose at one, by 0.4. A site then also starts from the whole cell's other minima, which lowered about one in eight, by a median of 0.3 eV and up to 1.2. Others may be missed by as much. In cells eight times as large, 20 forms with two electrons trapped beside one H were relaxed again too. Five of the nine whose filled level lay over r²SCAN's conduction edge or within 0.3 eV of it gave them to the band, but none of 11 deeper ones. With their electrons kept, their levels moved by 0.05 eV (root mean square; 3% of r²SCAN's gap). With the hydroxyl, 13 r²SCAN levels differed in VASP by 0.02 eV (2% of the gap), and 11 lay on average 0.57 eV over the RPA's, HSE06's 0.36 over, DD-PBE0's 0.04 under and HISS's 0.06 over (19, 12, 1 and 2% of G₀W₀'s gap). The correction for images puts its whole charge at the H, which by a model of two point charges lowers its level by about 0.02 eV.", "lab_check": "We found no measured thermodynamic level or formation energy of this defect in an amorphous film, so those and their trends with composition are unchecked. r²SCAN and HSE06 make H a shallow donor in crystalline ZnO, In₂O₃ and β-Ga₂O₃, as H or muonium is observed to be, while DD-PBE0 and HISS put its (+1/−1) level 0.3 eV under β-Ga₂O₃'s conduction edge. In dense amorphous InGaZnO₄ each method makes the lowest H⁺ stabler than the lowest H⁻ up to the conduction edge, in all eight cells, and in HSE06 no neutral atom was stable at any of 58 sites, as measured carriers and muons imply. A hydroxyl beside two trapped electrons, which was searched after that check, is stabler than the cell's lowest H⁺ at the edge in one of them in DD-PBE0 and HISS, and in none in r²SCAN or HSE06. With no bar set, H⁻'s filled level there (at the 50 or so sites where it stood out from the valence band) was on average 27% shallower in HSE06 than a measured state that grows with H but may be OH's, and 3 to 6% deeper in HISS and DD-PBE0. Five of hydrogen's harmonic wavenumbers in crystalline ZnO and In₂O₃ were 5.3% from measured ones in r²SCAN (root mean square, with the stretches' anharmonicity taken out), which just misses our bar of 5%. HSE06's gap of amorphous InGaZnO₄ is 21% under measured ones, and DD-PBE0's and HISS's are 8 to 9% over.", "cell": {"atoms": "In28 Ga14 Zn28 O91", "side_Å": 12.82, "film's_density_g/cm³": 6.03}, "site": "cell 6, site 87, an O that was chosen at random, apart from its cell's others", "cell's_gap_eV": {"r²SCAN": 1.3, "HSE06": 2.38, "DD-PBE0": 3.22, "HISS": 3.32, "HSE06, relaxed": 2.44}, "calculated_static_permittivity_in_the_correction": 13.2, "charges": [{"charge": "+1", "starting_structures": "56, of which 11 went to another place or bonding", "hydrogen_is": "a hydroxyl", "hydrogen": [{"nearest_O_Å": 0.987, "next_O_Å": 1.78, "between_those_O_Å": 2.73, "nearest_O's_metals": "Zn at 1.94 Å (4 O), In at 2.06 Å (5 O)", "Bader_charge_e": 0.63}], "from_the_chosen_site_Å": 1.9, "film's_change": {"furthest_move": "In by 1.80 Å", "move_over_0.5_Å": "1 In and 2 O", "bonds_broken": "2 In–O and 1 Ga–O", "bonds_made": "2 In–O"}, "atoms_within_3.5_Å_xyz": "H 0.00 0.00 0.00; O 0.88 -0.12 0.44; O -1.25 0.60 -1.12; Zn 2.27 1.12 -0.11; In 1.28 -1.89 1.41; Zn -1.72 2.11 0.01; In 0.12 0.77 -2.65; O -1.95 -1.31 2.02; O 2.07 1.64 -2.01; O 1.45 -0.93 -2.86", "H's_wavenumbers_cm⁻¹": [3269, 1107, 756], "formation_energy_eV": {"r²SCAN": -1.0, "HSE06": -0.88, "DD-PBE0": -0.53, "HISS": -0.63, "HSE06, relaxed": -0.88}, "of_which_the_images'_correction_in_r²SCAN_eV": 0.09, "to_add_for_a_free_energy_eV": {"for its H, against 0.05 bar of H₂": {"100 °C": 0.44}}}, {"charge": "0", "searched_without": "any start from the hydroxyl beside trapped electrons, which with one electron may be a form too, and the lowest", "starting_structures": "2, of which 1 trapped their charge elsewhere in the film and 1 gave electrons to the conduction band", "no_form": "r²SCAN found none here, and the hybrids weren't tried."}, {"charge": "−1", "searched_as": "H⁻ on metal", "starting_structures": "45, of which 5 went to another place or bonding and 11 gave electrons to the conduction band", "hydrogen_is": "H on metal", "hydrogen": [{"nearest_O_Å": 2.809, "its_metals": "Zn at 1.63 Å (3 O), In at 1.89 Å (4 O)", "Bader_charge_e": -0.42}], "from_the_chosen_site_Å": 3.42, "film's_change": {"furthest_move": "O by 1.80 Å", "move_over_0.5_Å": "2 O and 1 In", "bonds_broken": "1 In–O and 1 Zn–O", "bonds_made": "1 In–O"}, "atoms_within_3.5_Å_xyz": "H 0.00 0.00 0.00; Zn 1.01 0.92 -0.89; In 0.20 -1.83 0.41; O -0.95 -2.35 -1.22; O 0.94 2.70 -0.15; O 2.13 -1.59 1.36; O -1.17 2.11 1.81; O 2.89 0.45 -0.81; O 0.71 1.38 -2.79; O -2.96 -0.70 1.13; O -2.63 0.36 -1.99; O -0.67 -2.43 2.20; Ga -0.61 3.32 0.53; O 1.65 -2.86 -0.90; Zn 3.06 -1.53 -0.45; Zn 2.62 0.06 2.29", "H's_wavenumbers_cm⁻¹": [1648, 946, 505], "formation_energy_eV": {"r²SCAN": 1.26, "HSE06": 1.08, "DD-PBE0": 0.7, "HISS": 0.63, "HSE06, relaxed": 1.05}, "of_which_the_images'_correction_in_r²SCAN_eV": 0.11, "to_add_for_a_free_energy_eV": {"for its H, against 0.05 bar of H₂": {"100 °C": 0.31}}}, {"charge": "−1", "searched_as": "a hydroxyl beside two trapped electrons", "starting_structures": "99, of which 7 went to another place or bonding, 57 gave electrons to the conduction band and 4 trapped their charge elsewhere in the film. The structure given was relaxed from a minimum of another search in this cell", "hydrogen_is": "a hydroxyl", "hydrogen": [{"nearest_O_Å": 0.967, "next_O_Å": 2.54, "between_those_O_Å": 3.39, "nearest_O's_metals": "In at 2.19 Å (4 O), In at 2.24 Å (5 O), In at 2.50 Å (6 O)", "Bader_charge_e": 0.56}], "trapped_electrons": {"of_the_highest_filled_level": "In with 4 O has 22% (and gains 0.66 e), Zn with 3 O has 21% (and gains 0.45 e)", "closest_of_those_metals": "In–Zn at 2.60 Å, against 3.30 in the perfect film"}, "from_the_chosen_site_Å": 2.88, "film's_change": {"furthest_move": "O by 2.03 Å", "move_over_0.5_Å": "4 O and 2 In", "bonds_broken": "2 In–O, 1 Ga–O and 1 Zn–O", "bonds_made": "2 In–O"}, "atoms_within_3.5_Å_xyz": "H 0.00 0.00 0.00; O -0.01 -0.48 0.84; O 1.39 0.89 -1.93; In 1.36 0.67 2.10; O -1.95 -1.66 -0.52; In -0.25 -2.68 0.47; O -1.32 2.48 -0.32; In -2.42 -0.82 1.41; O 2.83 -0.68 0.78; O 1.13 -2.57 -1.13; In 2.60 -0.89 -1.35; In 0.10 2.61 -1.77; Zn -1.98 -0.87 -2.31", "H's_wavenumbers_cm⁻¹": [3722, 866, 573], "trapped_electrons'_Kohn–Sham_level_eV": {"r²SCAN": -0.5, "HSE06": -1.12, "DD-PBE0": -1.9, "HISS": -1.66, "HSE06, relaxed": -1.16}, "formation_energy_eV": {"r²SCAN": 0.52, "HSE06": 0.29, "DD-PBE0": -0.08, "HISS": -0.1, "HSE06, relaxed": 0.23}, "of_which_the_images'_correction_in_r²SCAN_eV": 0.13, "relaxed_at_+1,_in_r²SCAN_at_the_lower_cutoff": {"over_the_form_given_at_+1_eV": 0.96, "film's_furthest_atom_from_its_first_place_Å": 1.52}}], "level_(+1/−1)_from_the_conduction_edge_eV": {"r²SCAN": 0.76, "HSE06": 0.59, "DD-PBE0": 0.23, "HISS": 0.27, "HSE06, relaxed": 0.56}, "that_level_with_each_form_at_−1_eV": {"searched as H⁻ on metal": {"r²SCAN": 1.13, "HSE06": 0.98, "DD-PBE0": 0.62, "HISS": 0.63, "HSE06, relaxed": 0.97}, "searched as a hydroxyl beside two trapped electrons": {"r²SCAN": 0.76, "HSE06": 0.59, "DD-PBE0": 0.23, "HISS": 0.27, "HSE06, relaxed": 0.56}}, "stable_charge_at_the_conduction_edge,_before_any_hop": {"r²SCAN": "+1", "HSE06": "+1", "DD-PBE0": "+1", "HISS": "+1", "HSE06, relaxed": "+1"}, "those_methods_agree_on_it": true, "notes": ["At charge +1, the film doesn't go back once the defect is undone, but in r²SCAN stays 0.67 eV over where it began."], "note_on_the_runs": "A run of rough relaxations has up to four, with the time of all and the steps of the longest.", "run_times": ["rough r²SCAN relaxations of a search, in our DFT code, 33 runs (161 to 162 atoms): 39 to 508 s each on 8 vCPUs (AMD EPYC, Intel Xeon).", "relaxations with a learned potential, and not DFT, 2 runs (162 atoms): 6 to 8 s each on one shared H100.", "r²SCAN relaxation and single point, in our DFT code, 4 runs (161 to 162 atoms): 202 to 291 s each on 8 vCPUs (AMD EPYC, AMD EPYC 9755).", "single points in HSE06, DD-PBE0, HISS, with the search for lower states, in our DFT code, 3 runs (161 to 162 atoms): 44 to 63 s each on one H200.", "HSE06 relaxation and single point, in our DFT code, 3 runs (161 to 162 atoms): 20 to 31 s each on one H200.", "r²SCAN force constants by finite differences, in our DFT code, 3 runs (162 atoms): 242 to 701 s each on 8 vCPUs (AMD EPYC, AMD EPYC 9755).", "the molecule H₂ in each method, in our DFT code (2 atoms): 104 s on one H200.", "rough r²SCAN relaxations of a search, in our DFT code, 28 runs (161 to 162 atoms): 68 to 2,372 s each on 4 vCPUs (AMD EPYC, AMD EPYC 9755, Intel Xeon).", "single points in HSE06, DD-PBE0, HISS, with the search for lower states, in our DFT code (162 atoms): 55 s on one H100.", "HSE06 relaxation and single point, in our DFT code (162 atoms): 25 s on one H100.", "r²SCAN relaxation and single point, in our DFT code (161 atoms): 12 s on one H200.", "single points in r²SCAN, HSE06, DD-PBE0, HISS, with the search for lower states, in our DFT code (161 atoms): 153 s on one H200.", "single points in HSE06, with the search for lower states, in our DFT code (161 atoms): 38 s on one H200."]}